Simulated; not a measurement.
{"formula": "Ba4Nb2WO12", "space_group": "R3m", "property": "band gap", "method": {"name": "HSE06, without phonons or spin–orbit coupling, but for the values that name the coupling", "program": "dft"}, "notes": ["The change that spin–orbit coupling makes to the gap is from HSE06 made self-consistent with it."], "values": {"band_gap_eV": 4.18, "gap_type": "direct", "valence_top_at": "Γ", "conduction_bottom_at": "Γ", "least_direct_gap_eV": 4.18, "band_gap_with_spin_orbit_eV": 4.13, "least_direct_gap_with_spin_orbit_eV": 4.13}, "structure": {"cell": {"a": 5.785, "c": 28.143}, "sites": [["Ba", "3a", 0, 0, 0], ["Ba", "3a", 0, 0, 0.1532], ["Ba", "3a", 0, 0, 0.4232], ["Ba", "3a", 0, 0, 0.5792], ["Nb", "3a", 0, 0, 0.2898], ["Nb", "3a", 0, 0, 0.7127], ["W", "3a", 0, 0, 0.8678], ["O", "9b", 0.1631, 0.8369, 0.3277], ["O", "9b", 0.1637, 0.8363, 0.7428], ["O", "9b", 0.1645, 0.8355, 0.9141], ["O", "9b", 0.1753, 0.8247, 0.503]], "relaxed_in": "r²SCAN", "starting_structure": "a calculated one from the Materials Project"}, "ground_state": {"method": "r²SCAN", "program": "dft", "energy_above_hull_meV_per_atom": 0, "band_gap_eV": 3.21, "band_gap_with_spin_orbit_eV": 3.17, "magnetic_order": "none"}, "notes_on_the_results": {"on_the_method": {"known_error": "In our tests on 35 oxides of early transition metals to which it gave over 4 eV, HSE06's gap was always wider than the measured one, mostly an edge of absorption, by 1.0 eV on average."}}, "run_times": {"this_property": ["HSE06 single point with band energies (19 atoms, 25 k-points, bands at 4 k-points): 30 s on 16 vCPUs (AMD EPYC).", "HSE06 single point (19 atoms, 16 k-points): 10 s on 16 vCPUs (AMD EPYC).", "HSE06+SOC single point (19 atoms, 16 k-points): 70 s on 16 vCPUs (AMD EPYC).", "Together these used 29 vCPU-minutes."]}}